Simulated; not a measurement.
{"formula": "K2DyBiS4", "space_group": "P2/m", "property": "effective masses", "method": {"name": "r²SCAN+rVV10 without spin–orbit coupling or phonons, as the bare bands' conductivity masses, averaged over each edge's carriers at 300 K", "program": "Our DFT code and BoltzTraP2 26.3.1", "known_error": "Without spin–orbit coupling, masses in compounds of Tl, Pb, Bi, Po or At can be far off, and in our tests on two lead chalcogenides were about four times the measured ones or more."}, "notes": ["A carrier's mass is the harmonic mean over directions.", "The distance to the next band is the least at one k-point, among the states within 0.1 eV of the edge.", "Spin–orbit coupling on its heavy atoms can change the masses markedly.", "Real 4f levels, which are left out, can lie within the gap, and then take the place of a band edge.", "Coordinates of k are in the reciprocal axes of the conventional cell.", "The remaining notes are on the crystal's structure and ground state.", "Dy is calculated as trivalent, with its 4f electrons held in the core, so their moment and levels are left out. Its PAW file is pslibrary's, regenerated with an added f projector that was set by agreement with VASP.", "Without spin–orbit coupling, the gap in r²SCAN+rVV10 of a compound of Pb, Bi or Po can be far wider than the real one, as it is in PbTe and Bi₂Te₃.", "With spin–orbit coupling a gap in r²SCAN+rVV10 is usually too narrow, so it needn't be nearer the real one than the gap without.", "The ground state's values with spin–orbit coupling are our DFT code's without it, plus the changes that VASP finds in r²SCAN, since our DFT code can't add it with our PAW files that hold 4f electrons in the core."], "caution": "The crystal's structure or ground state is in some doubt; see the notes after the results.", "values": {"electron_mass_mₑ": 0.47, "electron_masses_by_direction_mₑ": {"along b": 0.23, "at 6° from a": 0.55, "at 6° from the normal to the ab plane": 3.0}, "electron_density_of_states_mass_mₑ": 0.67, "effective_density_of_conduction_states_at_300_K_per_cm3": 1.4e+19, "conduction_bottom_at": "zone-boundary point k = (0, 0, 0.5)", "distance_to_the_next_conduction_band_eV": 0.35, "hole_mass_mₑ": 1.1, "hole_masses_by_direction_mₑ": {"at 2° from a": 0.43, "along b": 2.4, "at 2° from the normal to the ab plane": 7.7}, "hole_density_of_states_mass_mₑ": 2.3, "effective_density_of_valence_states_at_300_K_per_cm3": 8.9e+19, "valence_top_at": "zone-boundary point k = (0.5, 0, 0)", "distance_to_the_next_valence_band_eV": 0.51}, "structure": {"cell": {"a": 7.073, "b": 4.055, "c": 7.638, "beta": 107.71}, "sites": [["K", "1a", 0, 0, 0], ["K", "1e", 0.5, 0.5, 0], ["Dy", "1f", 0, 0.5, 0.5], ["Bi", "1g", 0.5, 0, 0.5], ["S", "2m", 0.2283, 0, 0.7059], ["S", "2n", 0.2553, 0.5, 0.2894]], "relaxed_in": "r²SCAN+rVV10", "starting_structure": "a calculated one from the Alexandria database"}, "ground_state": {"method": "r²SCAN+rVV10", "program": "our DFT code", "energy_above_hull_meV_per_atom": 1, "magnetic_order_without_4f_moments": "none"}, "notes_on_the_results": {"notes": ["The remaining notes are on the crystal's structure and ground state.", "The ground state's band edges weren't searched for again with spin–orbit coupling, so its gap with that may be too wide."]}, "run_times": {"this_property": ["Our DFT code, r²SCAN+rVV10 single point with band energies (8 atoms, 48 k-points, bands at 75 k-points): 14 s on 4 vCPUs (Intel Xeon).", "Our DFT code, r²SCAN+rVV10 single point with band energies, 4 runs (8 atoms, 48 k-points): from 8 s (bands at 320 k-points) to 24 s (bands at 255 k-points) on 16 vCPUs (Intel Xeon), summing to 52 s.", "BoltzTraP2, band interpolation and Boltzmann transport (8 atoms, 3 bands, 571 irreducible k-points): 8 s on 4 vCPUs (AMD EPYC).", "Together these used 15 vCPU-minutes."]}}